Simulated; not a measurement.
{"material": "amorphous Ge₅S₅₀Te₄₅", "nominal_atomic_percent": {"Ge": 5.0, "S": 50.0, "Te": 45.0}, "how_its_cells_were_made": "A learned potential (a NEP) cooled 6 melts of about 100 atoms (starting temperature 1200 K) at 0.7 K/ps, under 0.3 GPa, and another, PET-MAD, annealed them. VASP, in r²SCAN+rVV10 without spin, then relaxed each glass's atoms and volume at 0 K. The melts were cooled under a load, which was chosen to bring six trial glasses near their measured densities. So fast a quench leaves more disorder than a real glass has, and the composition may really crystallise or unmix.", "cell": "Number 3 of 5. One cell's values scatter about the glass's.", "atoms_in_the_cell": {"Ge": 5, "S": 50, "Te": 45}, "structure": {"method": "A learned potential's quench, last relaxed in r²SCAN+rVV10 by our DFT code.", "cubic_cell_side_angstrom": 14.488, "positions_angstrom": {"Ge": [[14.07, 11.8, 7.61], [1.69, 9.49, 8.75], [0.2, 2.73, 1.46], [12.53, 6.43, 12.28], [0.18, 8.53, 11.11]], "S": [[4.11, 4.37, 11.41], [12.24, 12.0, 12.27], [14.26, 0.58, 1.9], [12.88, 6.24, 14.48], [11.05, 9.32, 0.22], [1.68, 13.59, 13.28], [0.77, 7.51, 9.2], [4.1, 10.24, 1.84], [12.45, 8.5, 11.44], [8.5, 12.62, 1.07], [6.4, 10.17, 6.65], [4.8, 4.79, 6.78], [2.46, 12.75, 0.41], [1.19, 10.47, 6.84], [0.95, 9.15, 3.99], [7.46, 13.41, 8.33], [12.1, 2.75, 13.89], [4.01, 12.98, 7.12], [1.84, 1.45, 10.66], [13.44, 3.75, 2.94], [11.09, 0.91, 11.48], [12.97, 12.63, 5.82], [7.78, 6.08, 3.55], [2.13, 7.71, 4.8], [13.27, 11.9, 1.1], [12.6, 10.65, 8.82], [4.37, 11.36, 12.39], [10.42, 5.62, 12.24], [9.61, 7.98, 0.73], [7.58, 4.23, 2.76], [5.79, 6.64, 0.28], [13.97, 5.23, 11.14], [0.18, 13.29, 4.79], [8.04, 10.98, 5.72], [11.4, 9.91, 5.48], [3.59, 3.95, 0.71], [14.08, 3.19, 13.8], [3.88, 9.27, 8.47], [8.19, 8.33, 9.2], [13.21, 6.33, 5.27], [9.65, 10.7, 10.74], [7.6, 12.48, 2.88], [2.47, 2.57, 1.73], [1.0, 10.55, 10.61], [11.32, 2.44, 7.71], [0.6, 13.38, 8.74], [10.15, 11.73, 12.38], [6.88, 6.61, 13.04], [0.9, 7.72, 13.0], [3.23, 5.73, 7.68]], "Te": [[6.5, 12.36, 13.98], [6.59, 9.57, 10.59], [0.76, 5.56, 4.29], [10.84, 6.25, 8.95], [8.27, 8.66, 12.94], [2.13, 6.14, 1.36], [3.38, 14.45, 3.56], [12.35, 3.88, 9.64], [6.96, 7.84, 7.15], [14.39, 3.58, 7.57], [2.93, 1.58, 5.72], [4.49, 7.77, 10.28], [10.43, 1.64, 2.01], [3.49, 7.27, 13.65], [8.15, 2.61, 11.3], [5.56, 0.69, 11.55], [5.11, 0.64, 7.24], [0.53, 8.63, 1.65], [12.37, 13.62, 14.06], [3.34, 13.22, 11.35], [13.24, 0.6, 8.28], [8.29, 1.0, 0.4], [11.79, 6.9, 3.34], [5.47, 7.06, 3.83], [6.75, 4.45, 9.79], [4.31, 4.63, 4.4], [13.9, 1.09, 4.26], [13.85, 1.27, 11.05], [9.58, 1.3, 4.6], [7.29, 13.16, 10.74], [8.75, 4.85, 7.85], [2.9, 2.82, 12.68], [10.55, 10.88, 7.51], [2.52, 10.15, 0.01], [6.17, 9.79, 0.43], [11.48, 10.79, 2.2], [10.84, 13.88, 9.71], [7.82, 3.62, 13.89], [9.12, 0.87, 8.06], [7.07, 2.53, 4.48], [10.77, 4.98, 0.1], [8.0, 10.09, 3.42], [4.36, 12.2, 4.89], [10.01, 7.9, 5.15], [2.29, 3.82, 8.98]]}}, "density": {"method": "The volume that VASP's r²SCAN+rVV10 gave after the learned potential's quench.", "known_error": "It was about 4% under the measured density in 32 chalcogenide glasses and films.", "g_per_cm3": 4.21}, "thermal_conductivity": {"method": "Calculated by the harmonic theory of Allen and Feldman, in r²SCAN+rVV10 without spin, by our plane-wave PAW DFT code. That relaxed the cell's atoms again at its volume, to 0.003 eV/Å, and found its force constants by perturbation theory, at 300 eV and Γ. They were interpolated to 4×4×4 wavevectors. The long-ranged forces of the Born charges are left out in this cell, where the filled and empty levels at that k-point, which may be a defect's, lie within 0.5 eV, and the levels there are smeared by 0.05 eV. A mode's diffusivity sums its couplings to the others by the heat flux, and we gave that sum's delta function a Gaussian's standard deviation of 0.41 meV, which is four spacings of the lower half of the modes. The modes have Bose–Einstein statistics, and the structure is frozen at every temperature. Anharmonicity, the long free paths of sound waves, any electrons' heat and a film's interfaces are left out.", "known_error": "It usually reads low, and it failed its check on changes. For about 35 chalcogenide glasses and films at room temperature, it gave a median of about 0.75 of the measured value, and 0.6 to 1.15 for eight in ten. Most bulk selenides read about 0.7, as did Ge₂Sb₂Te₅, the best-measured film, while one laboratory's films and two Te-rich glasses mostly read high. It followed the changes among bulk Ge–Ga–Se glasses, but among like tellurides it did worse than assuming none. Other temperatures are unchecked, and many such glasses soften or crystallise below 600 K.", "at_300_k_w_per_m_k": 0.155, "along_x_y_and_z_at_300_k_w_per_m_k": [0.149, 0.165, 0.151], "by_temperature_w_per_m_k": {"100 K": 0.141, "150 K": 0.149, "200 K": 0.152, "250 K": 0.154, "300 K": 0.155, "400 K": 0.156, "500 K": 0.156, "600 K": 0.157}}, "notes_on_the_results": {"remarks": ["One melt gave no relaxation. The relaxation stalled."]}, "run_times": ["r²SCAN+rVV10 relaxation, perturbation theory and Allen–Feldman sums in our DFT code (100 atoms): 812 s on 16 vCPUs (AMD EPYC)."]}